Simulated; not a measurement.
{"material": "amorphous Co₈₁B₁₄W₅", "nominal_atomic_percent": {"B": 14.0, "Co": 81.0, "W": 5.0}, "how_its_cells_were_made": "The learned potential PET-OMat-S 1.0 cooled 4 melts of about 100 atoms (starting temperature 2500 to 2800 K) at 70 to 76 K/ps, with its pressure corrected to DFT's, to 45% of their starting temperature, and then to 300 K in a few ps. VASP, in r²SCAN at one k-point, with collinear spin from a ferromagnetic start, then relaxed each glass's atoms and volume at 0 K. So fast a quench leaves more disorder than a real glass has, and the composition may really crystallise or unmix.", "cell": "Number 4 of 4. One cell's values scatter about the glass's.", "atoms_in_the_cell": {"B": 14, "Co": 82, "W": 5}, "structure": {"method": "A learned potential's quench, relaxed in r²SCAN by VASP.", "cubic_cell_side_angstrom": 10.156, "positions_angstrom": {"B": [[0.58, 6.6, 8.92], [4.55, 6.4, 9.0], [3.42, 4.02, 0.46], [4.42, 2.28, 5.34], [1.76, 1.37, 9.86], [9.43, 2.48, 5.44], [2.21, 6.33, 5.87], [9.02, 2.78, 2.18], [5.84, 7.29, 4.11], [4.36, 2.28, 8.31], [5.57, 4.59, 2.45], [1.0, 0.52, 1.37], [0.18, 8.19, 7.87], [7.77, 3.56, 8.13]], "Co": [[9.81, 8.87, 1.22], [2.56, 1.05, 5.73], [6.75, 10.12, 3.24], [5.84, 5.85, 5.62], [9.95, 6.63, 3.23], [3.63, 4.12, 2.39], [1.94, 7.25, 7.49], [2.8, 9.98, 0.45], [4.48, 6.03, 3.4], [1.67, 8.5, 2.21], [6.35, 2.15, 8.82], [1.5, 4.36, 1.04], [0.18, 0.64, 5.42], [2.54, 5.83, 9.45], [2.57, 6.33, 1.79], [5.93, 8.87, 5.26], [3.23, 3.06, 6.83], [9.67, 6.29, 7.34], [6.56, 1.29, 0.95], [7.97, 3.3, 0.31], [9.2, 9.88, 7.45], [7.32, 9.15, 1.16], [7.0, 5.32, 1.19], [3.0, 2.56, 3.97], [4.22, 1.75, 0.1], [4.69, 5.69, 0.76], [8.86, 1.97, 8.81], [0.24, 0.1, 9.51], [3.91, 7.9, 0.79], [8.8, 0.88, 1.46], [9.78, 9.59, 3.4], [8.49, 6.03, 5.22], [3.14, 4.77, 5.01], [8.45, 1.56, 3.94], [4.94, 1.94, 2.67], [2.72, 0.33, 2.85], [3.89, 9.31, 6.62], [0.43, 6.54, 0.8], [7.1, 3.17, 2.73], [5.48, 7.5, 7.35], [3.87, 5.67, 7.18], [6.61, 9.77, 7.39], [3.96, 8.33, 3.23], [7.78, 0.02, 9.33], [3.64, 8.36, 8.69], [9.32, 3.91, 6.82], [9.32, 4.01, 3.93], [0.52, 5.46, 5.28], [3.93, 7.35, 5.42], [7.44, 3.77, 5.26], [7.84, 1.74, 6.66], [5.03, 1.16, 6.86], [4.33, 4.17, 8.87], [4.9, 9.89, 1.72], [3.02, 0.8, 8.34], [8.07, 9.84, 5.35], [6.29, 1.69, 4.79], [1.61, 4.77, 7.27], [9.33, 4.72, 1.68], [2.16, 9.12, 4.74], [5.7, 3.58, 6.86], [7.82, 7.81, 6.74], [6.42, 4.83, 9.12], [5.56, 3.43, 0.79], [5.28, 9.92, 9.44], [2.46, 2.24, 1.51], [1.49, 9.57, 7.2], [1.5, 8.24, 9.74], [7.03, 5.61, 3.49], [7.86, 7.97, 3.86], [4.41, 0.29, 4.43], [8.96, 8.08, 9.3], [2.05, 6.85, 3.96], [5.97, 7.48, 2.09], [5.24, 3.84, 4.32], [1.42, 4.53, 3.3], [8.46, 5.88, 9.61], [8.36, 7.09, 1.58], [0.2, 2.4, 0.55], [2.26, 3.15, 9.17], [1.15, 3.16, 5.4], [7.44, 5.47, 7.27]], "W": [[6.37, 7.49, 9.67], [0.02, 4.33, 9.13], [0.79, 1.91, 7.56], [0.01, 8.08, 5.55], [0.64, 1.9, 3.23]]}}, "density": {"method": "The volume that VASP's r²SCAN gave after the learned potential's quench.", "known_error": "Against 31 measured amorphous metals it was 3% high on average, and its root-mean-square error in a change was 9%.", "g_per_cm3": 9.36}}